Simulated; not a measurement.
{"formula": "CsBaVS4", "space_group": "Pnma", "property": "Bader charges", "method": {"name": "r²SCAN+rVV10, with Bader's analysis of the density", "program": "our DFT code", "known_error": "In our tests on over 100 crystals, our DFT code's and VASP's mean charges of an element differed by 0.01 e in the median, and by about 0.3 e at most, in perchlorates, where our DFT code's match a calculation with all the electrons."}, "notes": ["A Bader charge is not an oxidation state: in a salt it's usually smaller, and in an alloy it also counts how the atoms share the space.", "Our own script averages the atoms' charges, and gives any maximum of the density on a bond between two like atoms of a non-metal or metalloid to those atoms.", "The remaining notes are on the crystal's structure and ground state.", "The gap in r²SCAN+rVV10 is typically 20 to 30% too narrow, by our tests."], "structure": {"cell": {"a": 11.838, "b": 6.819, "c": 10.017}, "sites": [["Cs", "4c", 0.0657, 0.25, 0.1313], ["Ba", "4c", 0.1524, 0.25, 0.5941], ["V", "4c", 0.3289, 0.25, 0.8802], ["S", "4c", 0.4203, 0.25, 0.0647], ["S", "4c", 0.4395, 0.25, 0.7103], ["S", "8d", 0.2226, -0.0021, 0.8662]], "relaxed_in": "r²SCAN+rVV10", "starting_structure": "a calculated one from the Materials Project"}, "values": {"mean_charges_e": {"Cs": 0.83, "Ba": 1.52, "V": 1.59, "S": -0.98}, "mean_basin_volumes_Å3": {"Cs": 36.3, "Ba": 26.8, "V": 9.4, "S": 32.4}}, "ground_state": {"method": "r²SCAN+rVV10", "program": "our DFT code", "energy_above_hull_meV_per_atom": 0, "magnetic_order": "none"}, "run_times": {"this_property": ["Our DFT code, r²SCAN+rVV10 single point with Bader charges (28 atoms, 54 k-points): 35 s on 16 vCPUs (AMD EPYC)."]}}